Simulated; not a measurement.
{"formula": "Ba2RhNpS6", "space_group": "C2/m", "property": "Mössbauer parameters", "of": {"nucleus": "237Np"}, "method": {"name": "r²SCAN", "program": "dft", "known_error": "In our tests its isomer shifts missed 6 measured ones by 6 mm/s on average, of a range of 92."}, "notes": ["The parameters are for atoms at rest. They are calculated with harder PAW data than usual. Velocities are for the γ ray of 59.54 keV. The coupling is eQVzz, for the ground level's tabulated quadrupole moment Q of +3886 mb (Stone, IAEA, INDC(NDS)-0833, 2021).", "The isomer shift is against NpAl₂, from the density at the nucleus by a straight line that is fitted to the measured shifts of 6 sites. So few sites, of which only one is in a metal, make the known error itself unsure. The one of Np(VI) was missed by 16 mm/s when it was left out of the fit. We haven't compared this nucleus's calculated couplings with measured ones.", "Spin–orbit coupling is left out, which can move the gradients at and beside Np. In our tests it moved some heavy elements' by next to nothing, and Bi's in Bi₂Se₃ by over half.", "The gradients are those of the magnetic state, whose order, uneven filling of the orbitals or slight distortion can give a site a gradient or an asymmetry that the structure's symmetry forbids.", "The remaining notes are on the crystal's structure and ground state.", "A partly filled 5f shell has several states in r²SCAN, and a calculation can end in one that is up to 0.1 eV per atom above the lowest, with another gap and another ranking of the magnetic orders. An order of the 5f electrons can distort a crystal far more here than it really does: in our tests it strained a cubic one by 3.5%.", "The ground state's moments on neptunium are the spins alone, without the orbital moments that spin–orbit coupling brings. The real moments on neptunium, and their order, may be quite different, or they may vanish.", "r²SCAN puts the filled 5f levels of neptunium too high and the empty ones too low, so the real gap may be much wider than r²SCAN's.", "r²SCAN can choose the wrong magnetic order, or give one to a crystal that really has none."], "structure": {"cell": {"a": 11.977, "b": 6.905, "c": 12.326, "beta": 106.52}, "sites": [["Ba", "4i", 0.1204, 0, 0.3899], ["Ba", "4i", 0.3089, 0, 0.8755], ["Rh", "2a", 0, 0, 0], ["Rh", "2d", 0, 0.5, 0.5], ["Np", "4i", 0.3949, 0, 0.2371], ["S", "4i", 0.1736, 0, 0.152], ["S", "4i", 0.3913, 0, 0.6377], ["S", "8j", 0.0774, 0.241, 0.9032], ["S", "8j", 0.1264, 0.2546, 0.6092]], "relaxed_in": "r²SCAN", "starting_structure": "a calculated one from the Alexandria database"}, "values": {"sites": {"Np": {"isomer_shift_mm_per_s": -19, "quadrupole_coupling_mm_per_s": null}}}, "ground_state": {"method": "r²SCAN", "program": "dft", "energy_above_hull_meV_per_atom": 67, "magnetic_order": "ferromagnetic", "kind_of_order_is_decided_in_this_method": false}, "notes_on_the_results": {"notes": ["At Np the calculation gives a quadrupole coupling eQVzz of −28.35 mm/s, from Vzz = −14.5 at 54° to its shortest bond (to S) and η = 0.89, with Vzz in 10²¹ V/m².", "No quadrupole coupling is given as a value, since the f shell may be partly filled, and this calculation can't be relied on for which of its orbitals are filled.", "No hyperfine field is given, since at Np it usually comes mostly from the 5f electrons' orbital moment, which needs spin–orbit coupling.", "The remaining notes are on the crystal's structure and ground state.", "The crystal's relaxation began in space group R-3m with 20 atoms in the primitive cell, and didn't keep that symmetry."]}, "run_times": {"this_property": ["r²SCAN single point with electric field gradients (40 atoms, 48 k-points, spin-polarised, 800 eV cutoff): 26 min on 16 vCPUs (Intel Xeon)."]}}